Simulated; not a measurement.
{"formula": "Rb3Ce2CdS6", "space_group": "C2/m", "property": "magnetic ground state among collinear orders", "method": {"name": "r²SCAN+rVV10", "program": "dft", "known_error": "On compounds of Ce, Yb and the actinides in our tests, it told rightly whether a magnet has a net moment or is an antiferromagnet in 29 of 41, and gave moments to 30 of 43 that have no magnetic order. Its competing phases and elements may have used any of our builds. Put on one zero, their energies agreed within 0.13 meV per atom in nine of ten, but about one magnetic run in fifty ended in another state."}, "notes": ["The moments are spins alone, and a site's is that within a sphere whose radius is about 0.4 of its atom's shortest bond.", "r²SCAN leaves the 4f electron of trivalent Ce at the Fermi level, which can make an insulator a metal. A partly filled 4f shell has several states in r²SCAN, and a calculation can end in one that is up to 0.1 eV per atom above the lowest.", "r²SCAN+rVV10 can give a metal moments that are too large, or that the real one lacks, and can choose the wrong order.", "The moment on Ce is the spin alone, without the orbital moment, which opposes the spin and is usually larger."], "caution": "Some of these results are doubtful; see the notes after them.", "structure": {"cell": {"a": 7.117, "b": 12.309, "c": 7.962, "beta": 107.22}, "sites": [["Rb", "2a", 0, 0, 0], ["Rb", "4g", 0, 0.3369, 0], ["Ce", "4h", 0, 0.1672, 0.5], ["Cd", "2d", 0, 0.5, 0.5], ["S", "4i", 0.2303, 0, 0.6946], ["S", "8j", 0.233, 0.332, 0.6966]], "relaxed_in": "r²SCAN+rVV10", "starting_structure": "a calculated one from the Alexandria database"}, "values": {"magnetic_order": "antiferromagnetic", "kind_of_order_is_decided_in_this_method": false, "net_moment_μB_per_formula_unit": 0.0, "site_moments_μB": {"Ce": [0.56, -0.56]}, "list_of_orders": [{"order": "spins opposed in half of the Ce–Ce pairs at 4.10 Å, none at 4.12 Å and none at 7.96 Å", "energy_meV_per_magnetic_atom": -68}, {"order": "the ground state's order (spins opposed in half of the Ce–Ce pairs at 4.10 Å, none at 4.12 Å and all at 7.96 Å)", "energy_meV_per_magnetic_atom": -68}, {"order": "spins opposed in half of the Ce–Ce pairs at 4.10 Å, all at 4.12 Å and none at 7.96 Å", "energy_meV_per_magnetic_atom": -67}, {"order": "spins opposed in half of the Ce–Ce pairs at 4.10 Å, all at 4.12 Å and all at 7.96 Å", "energy_meV_per_magnetic_atom": -67}, {"order": "spins opposed in all of the Ce–Ce pairs at 4.10 Å, none at 4.12 Å and all at 7.96 Å", "energy_meV_per_magnetic_atom": -66}, {"order": "parallel spins", "energy_meV_per_magnetic_atom": 0}]}, "ground_state": {"method": "r²SCAN+rVV10", "program": "dft", "energy_above_hull_meV_per_atom": 13}, "notes_on_the_results": {"notes": ["By their coarse meshes of k-points, the list's energies can be several meV off.", "The magnetic order is undecided, since the states that were compared may fill their orbitals differently. The values are for the one that ends lowest. Spins are opposed in half of the Ce–Ce pairs at 4.10 Å and in none at 4.12 Å. The spins form (1 1 −1) layers 1.8 to 3.6 Å apart, two up and two down.", "This is the lowest state found from 13 collinear starts. The list's distances and energies, per Ce, are from rougher runs with fewer k-points, on the structure relaxed from parallel spins. With the full k-points, and relaxed only where that promised a gain, this state lies 68 meV per Ce below parallel spins. Relaxing this order promised next to no gain, so its structure is the one to which the parallel start relaxed. The list leaves out further states, from −66 up.", "In our runs on such 4f spins, the parallel order and the best opposed one mostly lie within a few meV, so a difference this large probably comes from another filling of the 4f orbitals. So the order is in doubt.", "The ground state's Fermi level lies less than 0.1 eV above a gap of about 1.2 eV, with 2 electrons between them for every 24 atoms, and less than 0.1 eV below a gap of about 0.6 eV, with 2 holes between them for every 24 atoms."]}}